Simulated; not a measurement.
{"formula": "Y8CTe3S3", "space_group": "R-3m", "property": "Bader charges", "method": {"name": "r²SCAN+rVV10, with Bader's analysis of the density", "program": "our DFT code", "known_error": "In our tests on over 100 crystals, our DFT code's and VASP's mean charges of an element differed by 0.01 e in the median, and by about 0.3 e at most, in perchlorates, where our DFT code's match a calculation with all the electrons."}, "notes": ["Sites are numbered by element in the order of the structure's list, and are given only where an element's atoms differ by 0.05 e or more.", "A Bader charge is not an oxidation state: in a salt it's usually smaller, and in an alloy it also counts how the atoms share the space.", "Our own script averages the atoms' charges, and gives any maximum of the density on a bond between two like atoms of a non-metal or metalloid to those atoms.", "Electrons between the atoms, as in an electride, count as an atom's unless the density has a maximum there.", "The values leave out spin–orbit coupling."], "values": {"mean_charges_e": {"Y": 1.6, "C": -2.49, "Te": -1.54, "S": -1.89}, "charges_of_unlike_sites_e": {"Y1": 1.69, "Y2": 1.57}, "mean_basin_volumes_Å3": {"Y": 18.4, "C": 21.9, "Te": 41.0, "S": 29.7}}, "structure": {"cell": {"a": 7.952, "c": 20.891}, "sites": [["Y", "6c", 0, 0, 0.2662], ["Y", "18h", 0.1533, 0.8467, 0.0654], ["C", "3a", 0, 0, 0], ["Te", "9d", 0.5, 0, 0.5], ["S", "9e", 0.5, 0, 0]], "relaxed_in": "r²SCAN+rVV10", "starting_structure": "a calculated one from the Alexandria database"}, "ground_state": {"method": "r²SCAN+rVV10", "program": "our DFT code", "energy_above_hull_meV_per_atom": 77, "magnetic_order": "none"}, "run_times": {"this_property": ["Our DFT code, r²SCAN+rVV10 single point with Bader charges (15 atoms, 320 k-points): 13 s on 16 vCPUs (AMD EPYC)."]}}